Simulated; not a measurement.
{"formula": "BaTaS3", "space_group": "P6_3/mmc", "property": "orbital make-up of the electronic states", "method": {"name": "r²SCAN, with Löwdin's projections of the states", "program": "our DFT code", "known_error": "In our tests on 61 crystals, our DFT code and VASP agreed within 0.05 eV on a centre and 1 point on a share nine times in ten, but another choice of orbitals often changes a share by 10 to 60% of itself, and typically moves a centre by 0.1 eV, or by 0.3 for an early metal's d and 0.7 for a metal's p."}, "notes": ["Our DFT code projects the states on free atoms' orbitals, made orthogonal by Löwdin's method, and our own script averages over energy, so counts and shares are approximate.", "A shell's centre is the mean energy of the middle 80% of its filled states, over all its element's atoms, and its marks are the means around their 10% and 90% points. Its count includes its share of the bonds, so a formally empty shell has one too.", "Energies are from the Fermi level, and states are counted down to −17 eV. A shell may have gaps between its marks, so its centre is a mean and needn't be a level. Weight in a distant band can pull a mark far out, and the centre too.", "Densities of states are of both spins, and are converged to about 5%, except beside narrow peaks and in dips. Those at the Fermi level are averaged over about 0.1 eV, so beside a steep edge they take in its tail.", "The rest of the states lies in shells that aren't named, such as most elements' outer s, or in no orbital, as between the atoms. Most metals' empty p shells aren't projected on, so their neighbours' counts and shares take in part of that weight.", "The empty d shell of Ba is projected on for the shares, and not for the counts.", "The d shell of Ba is wide enough to take in part of the neighbours' states, so its weight at the Fermi level can be too high.", "These states are calculated without spin–orbit coupling, which would split Ba 5p and Ta 5d."], "structure": {"cell": {"a": 6.924, "c": 5.7}, "sites": [["Ba", "2c", "1/3", "2/3", 0.25], ["Ta", "2a", 0, 0, 0], ["S", "6h", 0.8305, 0.661, 0.25]], "relaxed_in": "r²SCAN", "starting_structure": "a measured one from the Crystallography Open Database"}, "values": {"filled_shells": {"Ba 5p": {"electrons_per_atom": 6.0, "centre_eV": -14.43, "lower_mark_eV": -15.0, "upper_mark_eV": -13.6}, "Ta 5d": {"electrons_per_atom": 3.7, "centre_eV": null, "lower_mark_eV": null, "upper_mark_eV": -1.6}, "S 3p": {"electrons_per_atom": 4.8, "centre_eV": -4.15, "lower_mark_eV": -6.0, "upper_mark_eV": -2.2}}, "states_at_the_fermi_level_per_eV_per_atom": 0.23, "mean_states_per_eV_per_atom_in_ranges_from_the_fermi_level": {"−1.5 to 0 eV": 0.095, "−0.3 to 0 eV": 0.13, "0 to 0.3 eV": 0.44, "0 to 1.5 eV": 0.57}, "shares_at_the_fermi_level_percent": {"Ta 5d": 57, "S 3p": 24, "Ba 5d": 12, "the rest": 7}, "states_at_the_fermi_level_per_eV_per_atom_of_its_element": {"Ba 5d": 0.14, "Ta 5d": 0.66, "S 3p": 0.094}}, "ground_state": {"method": "r²SCAN", "program": "our DFT code", "energy_above_hull_meV_per_atom": 14, "magnetic_order": "none"}, "notes_on_the_results": {"notes": ["Part of Ta 5d lies far down, among the s bands, which pull its lower mark down to −11.3 eV, and can pull its centre too, which comes out at −5.02 eV, so neither is given as a value.", "Within 1.5 eV of the Fermi level the density of states, per eV and atom and averaged over about 0.1 eV, is highest (1.11) at +0.95 eV. It stays above half of that from +0.23 to +1.13 eV. Within 1.5 eV of the Fermi level it is lowest (0.060) at +1.40 eV."]}, "run_times": {"this_property": ["Our DFT code, r²SCAN single point with density of states, 2 runs (10 atoms, 6×6×6 k-mesh, 1,452-point k-mesh for the density of states): 10 to 14 s each on 16 vCPUs.", "Of these, the runs added for the analysis of the shells used 3.7 vCPU-minutes.", "Of these, the runs added for the analysis of the Fermi level used 2.7 vCPU-minutes."]}}